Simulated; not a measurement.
{"film": "amorphous Ga–Zn oxide (Ga:Zn = 2:1)", "defect": "one added H", "method": "Plane-wave PAW DFT in VASP 6.6.1, with the potentials In_d, Ga_d_GW, Zn, O and H, at 450 eV, in a periodic amorphous cell of about 72 metal atoms, made self-consistent at the one k-point (¼, ¼, ¼). Each run begins with a rough one in PBEsol, which in a charged cell gives a BRMIX warning, as it starts from neutral atoms. Every run is a single point at a structure that r²SCAN relaxed in our DFT code, in a cell that a learned potential had quenched. A defect's structure is a minimum from a search about one site. It needn't be the lowest there, nor its charge the stable one. The cell has one defect for about 100 O, and a uniform background cancels any charge. Its O are matched to the perfect film's by the least movement, which also names any vacant site, and a distance from the defect is from the nearest of that site and its H. r²SCAN and LAK are meta-GGAs, and HSE06 is a screened hybrid. A shift is a core electron's binding energy, as XPS sees it, less its element's mean in the perfect cell. An initial-state shift has no hole, and is that of the depth of r²SCAN's 1s level, for the metals too. A shift with the hole comes from the cost in total energy of taking an electron from one atom's O 1s, In 3d, Ga 2p or Zn 2p shell and out of the cell, while the valence electrons relax, without spin, and the atoms and the other core electrons are held. That cost less the 1s level's depth is set against its mean over eight O, or two atoms of that metal, drawn at random from the perfect cell, and the difference is added to the initial-state shift. A defect's cell is aligned with the perfect one on the levels of the half of the atoms that lie furthest from the defect. The atoms described are any hydroxyl's O, the nearest metal to any H on metal and, where electrons are trapped, the nearby metal or pair of metals whose spheres gain most s electrons in r²SCAN. Beside an H, those must also match the metals that hold the electrons in our DFT code. If that leaves no O or no metal, the most changed one is added, which is that within 4 Å whose 1s level the defect moves most, up or down. In, Ga and Zn count as bonded to O within 2.65, 2.35 and 2.5 Å, and to H within 2.45, 2.2 and 2.25, and H to O within 1.3.", "film's_making": "The film is modelled by 8 cubic, periodic and stoichiometric cells of 168 atoms, with no surface and no hydrogen of their own. A learned potential cooled each from a melt, at 10 K/ps from 1,900 to 700 K, at no pressure. r²SCAN relaxed the cells to zero pressure, though a cube keeps a shear stress of about 1 GPa, and aged them: it put a vacancy (neutral, and +2) or a proton at each O, or a hydride beside each metal atom, relaxed, undid that and relaxed again, and kept any form that was over 0.04 eV lower with no O–O or metal–metal bond. A wider search can still find lower ones. A sputtered or ALD film isn't made so, and its structure may differ.", "known_errors": "An initial-state shift can have the wrong sign beside a defect: in our first 450 or so defects, r²SCAN's hole added 0.4 to 1.0 eV at a hydroxyl, and took 0.3 to 1.0 eV from a metal with trapped electrons, 0.2 ± 0.1 from a hydride's metal and 0.1 ± 0.2 from an O beside a vacancy. Beside a charged defect that was alone, with no free carriers, the shifts would be roughly 0.2 eV higher for each positive charge and lower for each negative one, which can be 100% of them, and that isn't added. The few drawn atoms leave the zero of the shifts with a hole unsure by about 0.04 eV, or 8% of a shift of 0.5 eV. In five defects' cells, a cutoff of 600 eV or four k-points moved r²SCAN's shifts by at most 0.01 eV, or 2% of their mean size. Between gases, such shifts were within about 5% of those of PySCF with all electrons, though each metal had only two or three gases. No larger cell was tried, and no second code has repeated a film.", "lab_check": "Against hydroxyls' measured O 1s shifts in eight crystalline hydroxides and oxyhydroxides, r²SCAN's were 14% (0.16 eV) off on average, mostly too small, which passes our bar of 25%. LAK's and HSE06's were 12% off. In amorphous InGaZnO₄, ZnGa₂O₄ and ZnAl₂O₄, seven separations of O 1s from a metal's line, less the same in that metal's own oxide, were 92% (0.23 eV) off in r²SCAN, which misses that bar, though the sources themselves scatter by 0.1 to 0.3 eV. The shifts of metal–metal bonds in GaSe and InSe had the right sign and were 33% too small, but are too few for a test. No shift at a vacancy or a hydride was checked.", "series": "XPS shifts: added H atoms in amorphous Ga–Zn oxide (Ga:Zn = 2:1)", "cell": {"name": "cell 7, site 136", "atoms_with_no_defect": "Ga48 Zn24 O96", "side_Å": 12.9, "film's_density_g/cm³": 5.08}, "charge": "−1", "hydrogen_is": "a hydroxyl", "atoms_within_4_Å_of_the_defect_or_described_below,_by_their_numbers_in_this_cell,_xyz_in_Å": "H 168: 0.00 0.00 0.00; O 124: -0.66 0.39 0.62; O 161: 1.12 -0.58 -1.20; Zn 56: -1.39 1.53 -1.16; Ga 12: 0.45 0.76 2.24; Ga 32: 2.36 -0.58 0.18; O 136: -0.68 -2.45 -0.03; Zn 66: -1.74 -1.17 1.45; O 72: 2.05 0.83 1.36; Ga 33: -0.03 -2.01 -1.65; O 90: -0.42 3.04 -0.61; Zn 58: 1.35 0.50 -2.91; O 76: 2.13 -2.13 1.24; O 154: -1.64 -1.41 -2.46; O 98: -3.09 0.68 -1.02; O 155: -0.66 1.15 -3.05; Ga 24: 0.51 -3.24 1.13; O 131: -0.50 -2.29 2.56; Ga 47: -3.08 -1.13 -1.32; O 93: -0.28 2.56 2.57; O 103: -2.55 0.31 2.63; O 109: -3.27 -1.82 0.36; O 104: 3.91 0.21 -0.33; Ga 7: 0.24 -0.81 4.12", "about_this_form": ["A wider search in r²SCAN has since found a lower form at this site and charge.", "Its H is bonded as at charge +1, and metals nearby trap the two further electrons. Except in Ga-rich films with no In, such forms nearly always lie over their site's form at +1 in HSE06, even with the Fermi level at the conduction edge.", "The film doesn't go back once this defect is undone, so its changes include a lasting rearrangement."], "atoms": [{"line": "O 1s of atom 124", "is": "a hydroxyl's O", "neighbours_(and_how_many_O_each_metal_has)": "Ga at 2.00 Å (3 O), Zn at 2.07 Å (5 O), Zn at 2.23 Å (4 O); H at 0.986 Å", "from_the_defect_Å": 0.99, "in_the_perfect_film": "Ga at 1.80 Å (4 O), Zn at 1.90 Å (4 O), Zn at 1.97 Å (5 O)", "moved_from_there_Å": 0.31, "initial-state_shift_in_r²SCAN_eV": 0.37, "of_which_the_change_from_the_perfect_film_eV": 1.75, "shift_with_the_hole_eV": {"r²SCAN": 0.65, "LAK": 0.75, "HSE06": 0.63}}, {"line": "Ga 2p of atom 12", "is": "a metal with a share of the trapped electrons", "neighbours": "O at 1.83, 1.97 and 2.00 Å; nearest metal Ga at 2.46 Å", "from_the_defect_Å": 2.41, "in_the_perfect_film": "O at 1.80, 1.80, 1.86 and 1.93 Å; nearest metal Zn at 2.79 Å", "moved_from_there_Å": 0.58, "s_electrons_gained_in_r²SCAN": 0.13, "initial-state_shift_in_r²SCAN_eV": 0.03, "of_which_the_change_from_the_perfect_film_eV": 0.54, "shift_with_the_hole_eV": {"r²SCAN": -0.38, "LAK": -0.38, "HSE06": -0.43}}, {"line": "Ga 2p of atom 7", "is": "a metal with a share of the trapped electrons", "neighbours": "O at 1.91, 1.91, 2.04 and 2.28 Å; nearest metal Ga at 2.46 Å", "from_the_defect_Å": 4.2, "in_the_perfect_film": "O at 1.80, 1.86, 1.88 and 1.88 Å; nearest metal Ga at 3.18 Å", "moved_from_there_Å": 0.31, "s_electrons_gained_in_r²SCAN": 0.05, "initial-state_shift_in_r²SCAN_eV": -0.13, "of_which_the_change_from_the_perfect_film_eV": 0.17, "shift_with_the_hole_eV": {"r²SCAN": -0.55, "LAK": -0.54, "HSE06": -0.61}}], "other_atoms_within_4_Å": {"columns": "the atom (and its neighbours), its distance from the defect in Å, its initial-state shift in r²SCAN, and the change in that from the perfect film, in eV", "rows": ["O 161 (Ga2Zn) 1.74 0.13 0.37", "Zn 56 (4 O) 2.37 0.33 0.91", "Ga 32 (4 O) 2.43 0.01 0.12", "O 136 (Ga2Zn) 2.54 -0.96 -0.56", "Zn 66 (5 O) 2.55 -0.34 0.33", "O 72 (Ga2Zn) 2.60 -0.35 -0.14", "Ga 33 (4 O) 2.60 -0.40 -0.07", "O 90 (GaZn2) 3.13 -0.31 0.28", "Zn 58 (4 O) 3.25 -0.04 0.14", "O 76 (Ga3) 3.26 0.50 -0.20", "O 154 (Ga3) 3.28 0.46 -0.02", "O 98 (Ga2Zn) 3.32 0.10 0.40", "O 155 (Ga2Zn2) 3.33 0.37 0.10", "Ga 24 (5 O, was 4 O) 3.47 -0.26 -0.39", "O 131 (Ga3Zn, was Ga2Zn) 3.47 -0.56 0.08", "Ga 47 (4 O) 3.54 0.26 0.18", "O 93 (Ga2Zn2) 3.64 0.91 -0.11", "O 103 (Ga2Zn) 3.68 0.16 0.32", "O 109 (Ga2Zn) 3.76 -0.07 0.08", "O 104 (Ga2Zn) 3.93 -0.37 0.06"]}, "initial-state_shifts_in_r²SCAN_of_the_cell's_95_O_other_than_a_hydroxyl's": {"mean_change_from_the_perfect_film_of_the_13_within_4_Å_eV": 0.05, "greatest_eV": {"here": 1.07, "at_the_same_sites_in_the_perfect_film": 1.2}, "number_over_+0.8_eV": {"here": 4, "at_the_same_sites_in_the_perfect_film": 4}}, "rough_addition_to_the_shifts_beside_the_defect_if_it_were_alone,_with_no_background_or_free_carriers,_as_a_point_charge_in_the_film's_calculated_static_permittivity_eV": -0.25, "mean_seconds_for_one_hole_on_16_vCPUs,_with_the_last_two_starting_from_r²SCAN's_orbitals": {"the start in PBEsol": 287, "r²SCAN": 304, "LAK": 322, "HSE06": 3188}, "run_times": ["r²SCAN ground state, with core levels and field gradients, in VASP, 2 runs (168 to 169 atoms): 568 to 736 s each on 16 vCPUs (AMD EPYC).", "single points with a core hole in r²SCAN, then LAK, then HSE06, in VASP, 3 runs (169 atoms): 3,703 to 4,748 s each on 16 vCPUs (AMD EPYC, Intel Xeon).", "LAK ground state, with core levels and field gradients, in VASP (169 atoms): 483 s on 16 vCPUs (AMD EPYC).", "HSE06 ground state, with core levels and field gradients, in VASP (169 atoms): 3,156 s on 16 vCPUs (AMD EPYC)."]}